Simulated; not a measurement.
{"formula": "Sc3Ru5Si2", "space_group": "P4/mbm", "property": "optical response and colour of a metal", "method": {"name": "r²SCAN", "program": "dft", "known_error": "In our tests on 21 metals, its reflectance near 633 nm missed the measured one by 4 percentage points in the median, but by 19 to 28 in copper, TiN and AuAl₂, and in an earlier test by 38 in VN."}, "notes": ["The spectrum is that of independent particles, without local fields or spin–orbit coupling. The free electrons' damping isn't calculated, but taken as 0.1 eV. The transitions between bands are smeared by 0.1 eV, and their lifetimes, which would smooth peaks and dips, are left out.", "A reflectance is a flat surface's at normal incidence, and the colour is that of its mirror reflection in daylight. They and ε are means over polarisations. The film is free-standing and has that mean ε, and the sunlight is AM1.5G. The sphere is far smaller than the wavelength, and a value for a range is a mean over photon energy. The dip is the lowest clear local minimum from 390 to 750 nm, and its place is only rough.", "The lowest plasmon is taken as the first energy at which ε₁ rises through zero with an ε₂ under 2, or under 5 if that zero is sharp. The strongest peak of energy loss can lie far higher. Over 8 eV ε₁ often grazes zero, so the plasmon can be many eV wide, and another zero could have counted. Its energy hasn't been tested against measurement."], "values": {"unscreened_plasma_energy_of_free_electrons_eV": 3.48, "least_unscreened_plasma_energy_over_polarisations_eV": 2.86, "polarisation_of_plasmon_and_onset": "along c", "lowest_plasmon_eV": 20.17, "interband_onset_eV": null, "reflectance_percent": {"450 nm": 48, "550 nm": 45, "633 nm": 41, "650 nm": 40}, "permittivity_at_633_nm": {"ε1": 7.3, "ε2": 13}, "dip_in_reflectance": {"wavelength_nm": 670, "reflectance_percent": 40}, "interband_ε2": {"0.5 eV": 70, "0.75 eV": 29, "1 eV": 21, "1.25 eV": 25, "1.5 eV": 16, "2 eV": 13, "3 eV": 18, "5 eV": 12}, "colour_CIELAB": {"L*": 73, "a*": -2, "b*": -3, "C*": 4}, "sunlight_absorbed_by_an_opaque_piece_percent": 47, "daylight_through_a_10_nm_film_percent": 28, "width_of_hyperbolic_range_eV": 0.0, "absorption_of_a_small_sphere_in_water_um2_per_um3": {"400 to 700 nm": 12, "700 to 1350 nm": 7.8}, "mean_interband_ε2_from_800_to_2500_nm": 28}, "structure": {"cell": {"a": 9.77, "c": 3.231}, "sites": [["Sc", "2a", 0, 0, 0], ["Sc", "4g", 0.1716, 0.6716, 0], ["Ru", "2c", 0, 0.5, 0.5], ["Ru", "8j", 0.0716, 0.2097, 0.5], ["Si", "4g", 0.3714, 0.8714, 0]], "relaxed_in": "r²SCAN", "starting_structure": "a guess, made by putting other elements into another crystal's structure, and relaxing or resizing it with learned potentials"}, "ground_state": {"method": "r²SCAN", "program": "dft", "energy_above_hull_meV_per_atom": 17, "magnetic_order": "none"}, "notes_on_the_results": {"notes": ["The free electrons' plasma energy is 3.48 eV (2.9 across c and 4.5 along c). The plasmon is given for light polarised along c, where the crystal conducts best. That polarisation's ε₁ first rises through zero at 0.91 eV, but with an ε₂ of 12 that is too damped to count as a plasmon. The lowest zero that is sharp, or has little loss, is the plasmon at 20.17 eV.", "Up to 8 eV, the mean ε₂ of the transitions between bands has a local peak of 18 at 2.9 eV. For light polarised along c, the ε₂ of the transitions between bands is already over 1 at 0.3 eV, the lowest energy that is looked at, so no onset is given. A clear window, in which it stays under 1 just above the plasmon, is looked for only where the plasmon lies under 5 eV.", "At 633 nm, by axis, ε is 9.1 + 11i across c and 3.7 + 17i along c. Depending on the polarisation, it reflects 38% across c and 48% along c, a contrast of 11 points by the unrounded values.", "Between 0.5 and 5 eV, a small sphere of it in water absorbs with its most prominent peak at 1.64 eV, where its cross-section for each volume is 12 μm² per μm³ and ε is 1.8 + 10i for the polarisation that absorbs most. By 5 eV that cross-section has risen further, to 43. The sphere's plasmon needs ε₁ near −3.5 and a small ε₂.", "From 3.95 eV to 4.60 eV, ε₁ is negative for one polarisation and positive for another, and that is the widest of several such stretches. But to count as hyperbolic it has to be larger in size than ε₂ in both, and no such range is 0.05 eV wide. Within that stretch it comes nearest at 4.38 eV, where ε is −1.3 + 12i across c and 1.9 + 17i along c."]}, "run_times": {"this_property": ["r²SCAN single point with independent-particle optics (20 atoms, 224 k-points, 112-point k-mesh for the optics, 297 bands, k·p interpolation between the k-points): 6.9 min on 4 vCPUs (Intel Xeon)."]}}